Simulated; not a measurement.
{"formula": "Ta3Se4", "space_group": "P6_3/m", "property": "relaxed structure and formation energy", "method": {"name": "r²SCAN", "program": "dft", "known_error": "On compounds other than oxides and halides in our tests, it missed measured formation enthalpies by 0.06 eV per atom and volumes by 1.6% on average. Its competing phases and elements may have used any of our builds. Put on one zero, their energies agreed within 0.13 meV per atom in nine of ten, but about one magnetic run in fifty ended in another state."}, "notes": ["A learned potential took the relaxation's first steps, and DFT finished it. No distortion of lower symmetry was looked for, except any that an order of spins or orbitals brings, so the crystal may be unstable against one.", "The values with spin–orbit coupling rest on a further run, with no atom moved. All the others leave it out.", "The hull is built from a list of measured and predicted phases of these elements, in the same method. Most of those were relaxed by a learned potential and then loosely by DFT, which in a few left the potential's cell as it was.", "In our tests the cohesive energies of 22 transition metals missed by 0.4 eV per atom on average, and a compound carries its elements' errors in proportion.", "The states at the Fermi level are averaged over about 0.1 eV.", "A label such as Se1 counts that element's sites, in the structure's order.", "The formation energy is relative to bcc Ta and trigonal Se."], "values": {"formation_energy_eV_per_atom": -0.84, "energy_above_hull_meV_per_atom": 0, "cohesive_energy_eV_per_atom": 5.69, "band_gap_eV": 0.0, "states_at_fermi_level_per_eV_per_atom": 0.42, "unenhanced_sommerfeld_coefficient_mJ_per_K2_per_mol_of_atoms": 0.99, "density_g_per_cm3": 9.38, "volume_Å3_per_atom": 21.73, "magnetic_order": "none", "formation_energy_with_spin_orbit_eV_per_atom": -0.833, "band_gap_with_spin_orbit_eV": 0.0, "states_at_fermi_level_with_spin_orbit_per_eV_per_atom": 0.42, "dimensions_of_bonding": 3, "is_polar": false, "nearest_neighbours_Å": {"Ta–Se": 2.59}, "neighbours": {"Ta": "6 Se at 2.59 to 2.80 Å and 4 Ta (2 at 2.83 and 2 at 3.43 Å) [TaSe₆ octahedron, angles 78 to 114°]", "Se1": "6 Ta at 2.73 Å", "Se2": "4 Ta (2 at 2.59, 1 at 2.61 and 1 at 2.80 Å)"}, "lowest_mixture_of_other_formulas": [{"formula": "Ta7Se12", "space_group": "C2/m", "share_of_atoms": 0.74, "formation_energy_eV_per_atom": -0.907, "structure_is_by_analogy": true}, {"formula": "Ta3Se2", "space_group": "Aem2", "share_of_atoms": 0.26, "formation_energy_eV_per_atom": -0.63, "structure_is_by_analogy": true}], "energy_above_that_mixture_meV_per_atom": -5}, "structure": {"cell": {"a": 10.112, "c": 3.435}, "sites": [["Ta", "6h", 0.4865, 0.1038, 0.25], ["Se", "2c", "1/3", "2/3", 0.25], ["Se", "6h", 0.3415, 0.2779, 0.25]], "relaxed_in": "r²SCAN", "before_relaxation": {"source": "a calculated one, made by putting other elements into a structure from the Materials Project or the Crystallography Open Database and relaxing it with the learned potential PET-OMat", "space_group": "P6_3/m", "cell": {"a": 10.131, "c": 3.461}, "sites": [["Ta", "6h", 0.4876, 0.1061, 0.25], ["Se", "2c", "1/3", "2/3", 0.25], ["Se", "6h", 0.3401, 0.279, 0.25]]}}, "notes_on_the_results": {"notes": ["Through its 6 Se, Ta shares faces with 2 Ta, edges with 4 Ta, and corners with 8 Ta (Ta–Se–Ta 126 to 134°).", "Learned potentials relaxed some other structures of this formula and put them higher, and DFT didn't calculate them. The nearest is in space group C2/m, and is estimated to lie about 70 meV per atom higher.", "The relaxed crystal is itself among the listed phases, one built by analogy with a form of Nb₃Se₄.", "No lower state came from starting with parallel spins."]}, "run_times": {"relaxation_and_ground_state": ["The learned potential PET-MAD, first guess at the structure, which DFT may not use (14 atoms): 10 s on 4 vCPUs (Intel Xeon).", "r²SCAN single point, 2 runs (14 atoms): 14 s (160 k-points, light settings) and 27 s (63 k-points, spin-polarised) on 4 vCPUs (AMD EPYC).", "r²SCAN single point, 3 runs (14 atoms): from 9 s (160 k-points, spin-polarised, light settings) to 11 s (350 k-points) on 16 vCPUs (AMD EPYC), summing to 30 s.", "r²SCAN relaxation (14 atoms, 176 k-points, 7 steps): 15 s on 16 vCPUs (AMD EPYC).", "r²SCAN single point with band energies (14 atoms, 192 k-points, bands at 122 k-points): 16 s on 16 vCPUs (AMD EPYC).", "r²SCAN single point with density of states (14 atoms, 81 k-points, 648-point k-mesh for the density of states): 12 s on 16 vCPUs (AMD EPYC).", "r²SCAN+SOC single point with density of states (14 atoms, 81 k-points, 648-point k-mesh for the density of states): 41 s on 16 vCPUs (AMD EPYC).", "Together these used 34 vCPU-minutes."]}}